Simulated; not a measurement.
{"series": "The ions of BF₃₋ₙ(OH)ₙ, in the gas", "what_changes": "the number of F ligands that OH replaces, n", "about": "These values are gathered from the members' own records, and the series may have further members that aren't given here. A pair of members is compared in the methods that have both. The methods disagree on it if two put it in opposite orders, each by more than any stated margin, and it's otherwise too close to tell if one is within that margin. Signs are counted likewise. A percentage is null where the mean size is within the margin. Agreement between methods doesn't show that they're right.", "quantities": [{"quantity": "the vertical ionisation energy, in eV", "methods_and_checks": ["Single points in PySCF, in a triple-zeta basis with diffuse functions (quadruple zeta for CCSD(T)), on ωB97X-D3(BJ) structures, with a shared spin–orbit shift and, unless the value is vertical, zero-point energy. A member may never have been made. The check that follows covers only the members that are marked as within it. On 58 measured vertical ionisation energies of main-group molecules (all closed-shell, and mostly halides, hydrides and organics), ωB97M-V is off by a mean of 0.14 eV (1.3%), which passes the limit of 3% that was set beforehand, as do its trends."], "members": [{"member": "BF3", "note": "It's within the check. ωB97M-V is 0.55 eV from CCSD(T) for this value, so the main value is unsure.", "ωB97M-V": 15.53, "PBE0-D3(BJ)": 15.25, "r²SCAN-D4": 14.77, "B2GP-PLYP-D3(BJ)": 15.74, "CCSD(T)": 16.08}, {"member": "BF2(OH)", "ωB97M-V": 13.85, "PBE0-D3(BJ)": 13.72, "r²SCAN-D4": 13.52, "B2GP-PLYP-D3(BJ)": 13.96, "CCSD(T)": 14.03}, {"member": "BF(OH)2", "ωB97M-V": 12.67, "PBE0-D3(BJ)": 12.46, "r²SCAN-D4": 12.26, "B2GP-PLYP-D3(BJ)": 12.84, "CCSD(T)": 12.93}, {"member": "B(OH)3", "ωB97M-V": 12.21, "PBE0-D3(BJ)": 11.95, "r²SCAN-D4": 11.67, "B2GP-PLYP-D3(BJ)": 12.41, "CCSD(T)": 12.48}], "agreement": {"margin": 0.05, "all methods": {"on_each_member's_sign": {"agree": 4, "disagree": 0}, "on_each_pair's_order": {"agree": 6, "disagree": 0}}, "PBE0-D3(BJ) against ωB97M-V": {"on_each_member's_sign": {"agree": 4, "disagree": 0}, "on_each_pair's_order": {"agree": 6, "disagree": 0}, "mean_difference": -0.22, "mean_absolute_difference_as_percent_of_the_mean_size": 1.6, "mean_absolute_difference_in_changes_between_members_as_percent_of_their_mean_size": 4.5}, "r²SCAN-D4 against ωB97M-V": {"on_each_member's_sign": {"agree": 4, "disagree": 0}, "on_each_pair's_order": {"agree": 6, "disagree": 0}, "mean_difference": -0.51, "mean_absolute_difference_as_percent_of_the_mean_size": 3.8, "mean_absolute_difference_in_changes_between_members_as_percent_of_their_mean_size": 12.7}, "B2GP-PLYP-D3(BJ) against ωB97M-V": {"on_each_member's_sign": {"agree": 4, "disagree": 0}, "on_each_pair's_order": {"agree": 6, "disagree": 0}, "mean_difference": 0.173, "mean_absolute_difference_as_percent_of_the_mean_size": 1.3, "mean_absolute_difference_in_changes_between_members_as_percent_of_their_mean_size": 3.0}, "CCSD(T) against ωB97M-V": {"on_each_member's_sign": {"agree": 4, "disagree": 0}, "on_each_pair's_order": {"agree": 6, "disagree": 0}, "mean_difference": 0.315, "mean_absolute_difference_as_percent_of_the_mean_size": 2.3, "mean_absolute_difference_in_changes_between_members_as_percent_of_their_mean_size": 10.1}}}, {"quantity": "the adiabatic ionisation energy, in eV", "methods_and_checks": ["Single points in PySCF, in a triple-zeta basis with diffuse functions (quadruple zeta for CCSD(T)), on ωB97X-D3(BJ) structures, with a shared spin–orbit shift and, unless the value is vertical, zero-point energy. A member may never have been made. Each ion has the lowest form that any start reached. Other isomers weren't searched for, and may lie lower. The check that follows covers only the members that are marked as within it. On 34 measured adiabatic ionisation energies of main-group molecules (mostly small hydrides, halides and alkyls, and none of Ga, In, Sn or Zn), ωB97M-V is off by a mean of 0.16 eV (1.6%), which passes the limit of 3% that was set beforehand, as do its trends."], "members": [{"member": "BF3", "note": "It's within the check. ωB97M-V's adiabatic ionisation energy is 0.49 eV (3%) below the measured value that our check had for this molecule. CCSD(T) is within 0.09 eV of it. ωB97M-V is 0.41 eV from CCSD(T) for this value, so the main value is unsure.", "ωB97M-V": 15.22, "PBE0-D3(BJ)": 15.07, "r²SCAN-D4": 14.8, "B2GP-PLYP-D3(BJ)": 15.46, "CCSD(T)": 15.62}, {"member": "BF2(OH)", "ωB97M-V": 12.87, "PBE0-D3(BJ)": 12.78, "r²SCAN-D4": 12.66, "B2GP-PLYP-D3(BJ)": 12.92, "CCSD(T)": 12.98}, {"member": "BF(OH)2", "ωB97M-V": 12.15, "PBE0-D3(BJ)": 11.95, "r²SCAN-D4": 11.74, "B2GP-PLYP-D3(BJ)": 12.24, "CCSD(T)": 12.41}, {"member": "B(OH)3", "ωB97M-V": 11.57, "PBE0-D3(BJ)": 11.37, "r²SCAN-D4": 11.17, "B2GP-PLYP-D3(BJ)": 11.66, "CCSD(T)": 11.84}], "agreement": {"margin": 0.05, "all methods": {"on_each_member's_sign": {"agree": 4, "disagree": 0}, "on_each_pair's_order": {"agree": 6, "disagree": 0}}, "PBE0-D3(BJ) against ωB97M-V": {"on_each_member's_sign": {"agree": 4, "disagree": 0}, "on_each_pair's_order": {"agree": 6, "disagree": 0}, "mean_difference": -0.16, "mean_absolute_difference_as_percent_of_the_mean_size": 1.2, "mean_absolute_difference_in_changes_between_members_as_percent_of_their_mean_size": 3.3}, "r²SCAN-D4 against ωB97M-V": {"on_each_member's_sign": {"agree": 4, "disagree": 0}, "on_each_pair's_order": {"agree": 6, "disagree": 0}, "mean_difference": -0.36, "mean_absolute_difference_as_percent_of_the_mean_size": 2.8, "mean_absolute_difference_in_changes_between_members_as_percent_of_their_mean_size": 5.5}, "B2GP-PLYP-D3(BJ) against ωB97M-V": {"on_each_member's_sign": {"agree": 4, "disagree": 0}, "on_each_pair's_order": {"agree": 6, "disagree": 0}, "mean_difference": 0.118, "mean_absolute_difference_as_percent_of_the_mean_size": 0.9, "mean_absolute_difference_in_changes_between_members_as_percent_of_their_mean_size": 4.9}, "CCSD(T) against ωB97M-V": {"on_each_member's_sign": {"agree": 4, "disagree": 0}, "on_each_pair's_order": {"agree": 6, "disagree": 0}, "mean_difference": 0.26, "mean_absolute_difference_as_percent_of_the_mean_size": 2.0, "mean_absolute_difference_in_changes_between_members_as_percent_of_their_mean_size": 7.5}}}, {"quantity": "the peak of the total cross section for ionisation by electrons, in Å²", "methods_and_checks": ["The binary-encounter-Bethe (BEB) model, on PySCF's Hartree–Fock orbitals with its threshold moved to DFT's ionisation energy, or on G₀W₀'s levels from ωB97X-D3(BJ). Both have core potentials beyond Ne. On 13 measured peak cross sections of main-group molecules (etchants, CO2 and halides of Si, Ga, Ge and Sn), BEB on Hartree–Fock's levels is off by a mean of 1.54 Å² (20.6%), and it misses the limits that were set beforehand (20% in values, 50% in their differences, and 85% of those with the right sign). On those 13, BEB on G₀W₀'s levels is off by 22.7%, and misses the limits too. On 7 more (alcohols, oxides of nitrogen and C2H2), which are too few to judge, the two are off by 12.5% and 20.6%, or 16.1% and 19.5% with a rough value for SiMe4."], "members": [{"member": "BF3", "BEB on Hartree–Fock's levels": 4.17, "BEB on G₀W₀'s levels": 4.78}, {"member": "BF2(OH)", "BEB on Hartree–Fock's levels": 4.86, "BEB on G₀W₀'s levels": 5.54}, {"member": "BF(OH)2", "BEB on Hartree–Fock's levels": 5.66, "BEB on G₀W₀'s levels": 6.4}, {"member": "B(OH)3", "BEB on Hartree–Fock's levels": 6.72, "BEB on G₀W₀'s levels": 7.38}], "agreement": {"BEB on G₀W₀'s levels against BEB on Hartree–Fock's levels": {"on_each_member's_sign": {"agree": 4, "disagree": 0}, "on_each_pair's_order": {"agree": 6, "disagree": 0}, "mean_difference": 0.673, "mean_absolute_difference_as_percent_of_the_mean_size": 12.6, "mean_absolute_difference_in_changes_between_members_as_percent_of_their_mean_size": 4.9}}}, {"quantity": "the mean static electronic polarisability, in Å³", "methods_and_checks": ["ωB97M-V without its VV10 term, in PySCF, with all electrons in x2c-TZVPPall and diffuse functions. The polarisability is the electronic part alone, from the dipole in small static fields. The check that follows covers only the members that are marked as within it. On 16 measured polarisabilities (of hydrides, halides, three metallocenes and OsO4), ωB97M-V is off by a mean of 0.31 Å³ (3.6%), which passes the limit of 6% that was set beforehand, as do its trends."], "members": [{"member": "BF3", "note": "It's within the check.", "ωB97M-V": 2.41}, {"member": "BF2(OH)", "ωB97M-V": 2.99}, {"member": "BF(OH)2", "ωB97M-V": 3.57}, {"member": "B(OH)3", "ωB97M-V": 4.18}]}]}